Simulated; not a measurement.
{"formula": "BaMoO4", "space_group": "I4_1/amd", "property": "lattice thermal conductivity", "of": {"temperature_K": 300}, "method": {"name": "the phonons' Boltzmann equation by relaxation times, with three-phonon and isotope scattering, and wave-like tunnelling between branches, on forces from r²SCAN", "program": "The DFT code and phono3py 4.13, with our own scripts for the force constants", "known_error": "In our tests near 300 K, some in PBEsol, crystals that were too anharmonic for this method or had imaginary modes came out at 0.3 to 4 times the measured value."}, "notes": ["The crystal is taken as perfectly ordered, and any mixing of its elements on one kind of site, as in a solid solution, would usually lower the conductivity, and greatly if their masses differ widely.", "Wavevectors q are in the reciprocal axes of the conventional cell.", "The remaining notes are on the crystal's structure and ground state.", "In a wide-gap oxide of Ti, V, Nb, Ta, Mo or W, the gap in r²SCAN is typically 0 to 15% below the measured edge of absorption, by our tests."], "caution": "Some of these results are doubtful; see the notes after them.", "structure": {"origin_choice": 2, "cell": {"a": 8.018, "c": 7.14}, "sites": [["Ba", "4a", 0, 0.75, 0.125], ["Mo", "4b", 0, 0.25, 0.375], ["O", "16h", 0, 0.076, 0.2227]], "relaxed_in": "r²SCAN", "starting_structure": "a calculated one from the Open Quantum Materials Database"}, "values": {"conductivity_W_per_m_K": null}, "ground_state": {"method": "r²SCAN", "program": "dft", "energy_above_hull_meV_per_atom": 35, "magnetic_order": "none"}, "notes_on_the_results": {"notes": ["The conductivity isn't settled, since the fitted force constants give imaginary phonons, among them a long sound wave of 0.4i cm⁻¹ at q = (1/7, 0, 0) (in the Brillouin zone of I4_1/amd), moving the atoms mostly perpendicular to c, with 47% of its kinetic energy on Ba, 32% on Mo and 21% on O, which may be the fit's error or a real instability.", "With the imaginary modes simply left out, phono3py gives 3.2 W/(m K) at 300 K, as a mean over directions, with principal values from 2.6 to 4.5. That is by relaxation times and tunnelling, and without four-phonon scattering. It may be far off, and counts as no value. In our test in DFT, five real crystals with modes of up to 110i cm⁻¹ came out at 0.3 to 1.9 times their measured conductivities.", "A separate calculation of its harmonic spectrum, by frozen waves, found no imaginary mode at its own wavevectors.", "The remaining notes are on the crystal's structure and ground state.", "The crystal lies 35 meV per atom above another structure of this formula, a measured one (COD 2300459) in space group I4_1/a."]}, "run_times": {"this_property": ["Drawing of randomly displaced supercells: 1 s on 4 vCPUs (AMD EPYC).", "r²SCAN single point, 44 runs: from 6 s to 13 s (both of those: 60 atoms, 4 k-points) on 16 vCPUs, summing to 6.8 min.", "r²SCAN single point, 36 runs: from 12 s (48 atoms, 2 k-points) to 24 s (36 atoms, 2×2×2 k-mesh) on 4 vCPUs (AMD EPYC), summing to 11 min.", "r²SCAN DFPT permittivity and Born charges with their ground state (12 atoms, 45 k-points, further k-points of its own for the field's response): 9 s on 16 vCPUs (AMD EPYC).", "phono3py, harmonic phonons, after a fit of force constants to given forces (12 atoms, 686 q-points): 18 s on 16 vCPUs (Intel Xeon).", "phono3py, phonon Boltzmann transport by relaxation times with three-phonon scattering, after a fit of force constants to given forces (12 atoms, 686 q-points): 65 s on 16 vCPUs (Intel Xeon).", "Together these used 3.0 vCPU-hours."]}}